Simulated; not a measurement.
{"property": "adsorption energy", "adsorbate": "ZrCp(NMe2)3", "adsorbate_name": "(cyclopentadienyl)tris(dimethylamido)zirconium", "adsorbate_formula": "C11H23N3Zr", "surface": "bare bixbyite In₂O₃(111)", "series": ["Adsorption of compounds of Zr on bare bixbyite In₂O₃(111), changing the ligands", "Adsorption of ZrCp(NMe2)3 on bare oxides, changing the oxide", "Adsorption of ZrCp(NMe2)3 on bixbyite In₂O₃(111), changing how the surface is ended"], "definition": "The energy of the slab with one adsorbate, less those of the relaxed clean slab and the free adsorbate, so that a negative one means binding. It has no zero-point, thermal or spin–orbit term.", "method": "Plane-wave PAW DFT, with a dipole correction and Gaussian smearing of 0.01 eV, extrapolated to none. r²SCAN+rVV10 relaxed the slabs at a cutoff of 570 eV with the Γ point. rev-vdW-DF2, RPBE-D3, HSE06-D3 and ωB97M-V are self-consistent single points on those structures, at 510 eV (570 for ωB97M-V). D3 is the dftd3 library's, with zero damping for RPBE and Becke–Johnson damping for HSE06. The free adsorbate is in a box, at Γ, relaxed from a conformer that the learned potential OrbMol chose. The DFT code's cutoffs are the middle of a smooth edge, and its single points have its search for lower electronic states. The slab's runs have no spin, and that with the adsorbate was tested for a magnetic state.", "slab": "The slab was cut from the bulk crystal, with 3 trilayers, of which the lowest is held. Its back is bare and relaxed. Its cell has 72 O and 48 In, and one adsorbate on one side, which is 0.56 per nm².", "search": "The learned potential PET-MAD with D3 and another learned potential proposed poses from 240 starts and 48 further moves. DFT took a few steps in 14 trials, and went on to relax 3. The search was for the whole molecule, and didn't look for its reactions, whose products may lie much lower. A further search with PET-MAD, from 80 more starts, let the molecule's ligands slip on its metal, and DFT's trials include its best whole poses. Starts were put in contact, so a barrier may lie between the gas and a structure here.", "known_errors": "Against 25 measured energies of small molecules on bare MgO, TiO₂ and ZnO, r²SCAN+rVV10 passed our check. It missed them by 0.12 eV on average (20% of their mean), always binding too strongly, and changes between like cases by 0.08 eV (23%). The other methods' errors in the energies were 9% in rev-vdW-DF2, 17% in RPBE-D3, 24% in HSE06-D3 and 19% in ωB97M-V. None of those adsorbates had Zr, so this case counts as unchecked. In 76 adsorptions of molecules on silicon and, less often, its oxide and nitride, mostly weak ones, the mean differences from our values corrected to CCSD(T) were 8% (0.05 eV) for r²SCAN+rVV10, 10% for rev-vdW-DF2, 12% for ωB97M-V, 15% for RPBE-D3 and 17% for HSE06-D3. In 70 random cases, two searches that were at least as thorough as this one differed by over 0.05 eV in five (by up to 1.2 eV, or about 50%), and in a sixth only one of them found a minimum with the molecule whole. So a lower structure is missed in a few per cent or more. In 25 cases, 1.3 to 2 times the area moved the energy by 0.02 eV on average (1%), and 0.19 at most. In 27 cases on nine crystalline faces, a slab half as thick again moved it by 0.01 eV on average (1%) and 0.08 at most, but on rutile TiO₂(110) the thickness moved it by up to 0.3 eV (12%).", "adsorption_energy_eV": {"r²SCAN+rVV10": -2.91, "rev-vdW-DF2": -2.18, "RPBE-D3": -2.02, "HSE06-D3": -2.93, "ωB97M-V": -3.04}, "agreement": "The 5 functionals agree on the sign. They span 1.02 eV, or 35% of r²SCAN+rVV10's value.", "log10_of_the_desorption_rate_per_s": {"about": "Only an estimate, which takes the binding energy for the barrier. Its prefactor of 1e16 per second is assumed, and could be off by two or three powers of ten. Each 0.1 eV of error in the energy is about another, and r²SCAN+rVV10 mostly binds too strongly, so the true rate is probably higher, and may lie outside the range. A reaction may come first.", "150 °C": {"r²SCAN+rVV10": -19, "range_over_the_functionals": [-20, -8]}, "300 °C": {"r²SCAN+rVV10": -10, "range_over_the_functionals": [-11, -2]}}, "in_r²SCAN+rVV10": {"geometry": {"about": "A bond here is a distance within 0.4 Å of the sum of two covalent radii, or 0.3 Å with H.", "binding": "Its Zr is bonded to 1 O of the surface; 2 of its N are each bonded to 1 In of the surface.", "bonds_to_the_surface": {"adsorbate Zr (which had bonds to 5 C and 3 N) to surface O (which had bonds to 3 In)": {"ang": [2.23], "bond_index_ICOBI": [0.49]}, "adsorbate N (which had bonds to 2 C and 1 Zr) to surface In (which had bonds to 5 O)": {"ang": [2.31, 2.32], "bond_index_ICOBI": [0.4, 0.39]}}, "height_of_its_lowest_N_over_the_outermost_O_ang": 1.06, "its_most_changed_bonds_free_and_adsorbed_ang": {"Zr–N": [[2.061, 2.292], [2.073, 2.281], [2.061, 2.047]], "Zr–C": [[2.567, 2.662], [2.536, 2.614], [2.585, 2.635], [2.588, 2.61]], "C–N": [[1.446, 1.469], [1.445, 1.468], [1.446, 1.466], [1.444, 1.463]]}, "largest_move_in_the_slab_but_for_H_ang": {"O": 0.24}, "shortest_distance_to_its_periodic_images_ang": 6.93}, "parts_of_the_energy_eV": {"straining_the_slab": 0.55, "straining_the_adsorbate": 1.66, "joining_the_two_in_those_shapes": -5.12}, "rVV10's_term_within_the_whole_eV": -1.12, "bader_charges_e": {"net_on_the_adsorbate's_atoms": 0.17, "at_its_closest_bonds_before_and_after": {"adsorbate Zr (which had bonds to 5 C and 3 N)": [2.31, 2.34], "surface O (which had bonds to 3 In)": [-1.23, -1.31], "adsorbate N (which had bonds to 2 C and 1 Zr)": [-1.25, -1.21], "surface In (which had bonds to 5 O)": [1.89, 1.91]}}, "dipole_of_the_free_adsorbate_debye": 0.41, "shift_of_the_vacuum_level_on_adsorption_eV": -0.75, "other_relaxed_structures": [{"binding": "Its Zr is bonded to 1 O of the surface; 2 of its N are each bonded to 1 In of the surface.", "closest_bonds": ["adsorbate Zr (which had bonds to 5 C and 3 N) to surface O (which had bonds to 3 In), 2.21 Å", "adsorbate N (which had bonds to 2 C and 1 Zr) to surface In (which had bonds to 5 O), 2.26 Å"], "energy_from_the_same_zero_eV": -2.8}, {"binding": "Its N is near enough to the surface's In for a long or partial bond.", "closest_bonds": ["adsorbate N (which had bonds to 2 C and 1 Zr) to surface In (which had bonds to 5 O), 2.66 Å"], "energy_from_the_same_zero_eV": -2.2}], "structure": {"about": "In Å, from the slab's nearest atom, with z along the outward normal.", "cell_ang": [[14.324, 0.0, 0.0], [-7.162, 12.405, 0.0], [0.0, 0.0, 32.0]], "adsorbate": ["Zr 1.97 -2.97 2.36", "C 1.34 -3.12 4.89", "C 2.50 -2.31 4.86", "C 3.58 -3.13 4.48", "C 3.11 -4.42 4.22", "C 1.71 -4.41 4.48", "H 0.35 -2.80 5.17", "H 2.56 -1.27 5.12", "H 4.61 -2.81 4.42", "H 3.71 -5.27 3.94", "H 1.05 -5.27 4.44", "C -0.96 -1.76 3.16", "N 0.36 -1.72 2.59", "C 0.99 -0.44 2.76", "H -0.96 -1.42 4.20", "H -1.64 -1.12 2.59", "H -1.38 -2.77 3.11", "H 1.02 -0.12 3.81", "H 0.48 0.32 2.15", "H 2.03 -0.45 2.38", "C 2.18 -6.28 1.90", "N 1.50 -5.04 1.53", "C 0.06 -5.21 1.76", "H 2.07 -6.51 2.97", "H 1.77 -7.13 1.35", "H 3.25 -6.21 1.68", "H -0.36 -5.98 1.09", "H -0.15 -5.55 2.78", "H -0.49 -4.27 1.59", "C 4.68 -1.02 2.27", "N 4.03 -2.21 1.70", "C 4.99 -3.31 1.75", "H 5.63 -0.80 1.75", "H 4.94 -1.16 3.33", "H 4.04 -0.15 2.18", "H 4.50 -4.27 1.57", "H 5.78 -3.20 0.99", "H 5.51 -3.38 2.71"], "nearest_atoms_of_the_slab": ["O 0.00 0.00 0.00", "O 1.62 -2.63 0.19", "O -1.99 -2.92 0.46", "In 1.71 -4.66 -0.75", "In 3.49 -1.78 -0.51", "O 3.31 0.37 -0.04", "O 1.54 -6.76 -1.09", "O 1.55 -9.28 -0.03", "O 7.24 0.42 0.12", "O 3.80 -4.03 -0.95", "O 6.97 -3.57 -1.40", "In 7.40 -1.64 -0.52", "O -1.64 -6.76 -1.18", "In 5.56 -5.16 -0.90", "In -2.22 -4.77 -0.55", "In 3.15 -8.23 -0.92", "In 5.30 1.05 -0.43", "In -0.12 -8.21 -0.71", "O -0.31 -4.13 -1.34", "O 5.42 -1.12 -1.17", "In 1.51 1.40 -0.45", "O -3.58 0.16 0.47", "In -0.34 -2.01 -0.61", "O 8.87 -2.79 0.46", "O 5.01 -7.30 -0.89", "O 7.28 -6.00 -0.04", "In -1.88 0.88 -0.55", "In -3.68 -1.85 -0.34"]}}, "orbital_levels_from_the_vacuum_eV": {"about": "A thin slab's edges differ from a thick crystal's, and may be those of either face. An empty level within 1.2 eV of the vacuum is left out.", "r²SCAN+rVV10": {"clean_slab_over_the_whole_zone": {"highest_filled": -6.5, "lowest_empty": -5.09}, "free_adsorbate": {"highest_filled": -4.51}, "with_the_adsorbate_on_the_mesh": {"highest_filled": -4.97, "lowest_empty": -4.28, "shares_of_those_on_the_adsorbate": [0.93, 0.03]}}, "HSE06": {"clean_slab_over_the_whole_zone": {"highest_filled": -7.18, "lowest_empty": -4.79}, "free_adsorbate": {"highest_filled": -5.11}, "with_the_adsorbate_on_the_mesh": {"highest_filled": -5.46, "lowest_empty": -4.01, "shares_of_those_on_the_adsorbate": [0.94, 0.03]}}}, "runs_below": "They are those on the slab with its adsorbate, and any that ran out of memory. The references' had like inputs, and are left out with their warnings. The first steps were stopped after six on purpose, which the DFT code can call a failure.", "run_times": ["run in the DFT code that needed more memory, 2 runs: 65 to 712 s each on 8 vCPUs (AMD EPYC, Intel Xeon).", "relaxations with a learned potential, and not DFT (158 atoms): 58 s on one shared H100.", "search for poses with the learned potential PET-MAD-S 1.6.0 and D3, 2 runs (158 atoms): 2,110 to 3,711 s each on 16 vCPUs (AMD EPYC).", "r²SCAN+rVV10 first steps from several poses in the DFT code, 4 runs (158 atoms): 579 to 1,199 s each on 8 vCPUs (AMD EPYC, Intel Xeon).", "r²SCAN+rVV10 relaxation, 3 runs (158 atoms): 173 to 967 s each on 8 vCPUs (Intel Xeon).", "r²SCAN+rVV10 single point, 3 runs (158 atoms): 223 to 441 s each on 16 vCPUs (Intel Xeon).", "rev-vdW-DF2 and RPBE single points (158 atoms): 227 s on 8 vCPUs (Intel Xeon).", "HSE06 single point (158 atoms): 1,544 s on 8 vCPUs (Intel Xeon).", "ωB97M-V single point (158 atoms): 2,531 s on 16 vCPUs (Intel Xeon)."]}